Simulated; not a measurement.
{"formula": "Ga2AlN3", "space_group": "Imm2", "property": "point defect", "of": {"defect": "Ni on Ga's site"}, "method": {"name": "HSE06 supercell at one k-point, with the atoms held where r²SCAN left them after a search in PBEsol, and corrected for its size", "program": "VASP 6.6.1, with our DFT code for the band gap and the permittivities, and pydefect 0.10.1 for the correction", "known_error": "Twelve levels of V to Ni in five semiconductors, none an oxide or halide, lay 0.2 eV too near the valence band on average and up to 0.75."}, "notes": ["Where Ni has a partly filled d or f shell, its levels are less sure, since its structures and spins come from semilocal functionals, and a hybrid too can misplace such a shell.", "Only the nearest neighbours are listed, so longer bonds may be left out.", "The remaining notes are on the crystal's structure and ground state.", "The gap in r²SCAN is typically 20 to 30% too narrow, by our tests."], "caution": "Some of these results are doubtful; see the notes after them.", "structure": {"cell": {"a": 3.151, "b": 9.453, "c": 4.451}, "sites": [["Ga", "4d", 0, 0.3341, 0], ["Al", "2a", 0, 0, 0.0011], ["N", "2b", 0, 0.5, 0.7377], ["N", "4d", 0, 0.1627, 0.7565]], "relaxed_in": "r²SCAN", "starting_structure": "a calculated one from the Alexandria database"}, "values": {"host_band_gap_eV": 3.77, "stable_charges": [1, 0, -1], "transition_levels": [{"charges": "+1/0", "above_valence_band_eV": 0.01, "below_conduction_band_eV": 3.76}, {"charges": "0/-1", "above_valence_band_eV": 1.88, "below_conduction_band_eV": 1.88}]}, "ground_state": {"method": "r²SCAN", "program": "our DFT code", "energy_above_hull_meV_per_atom": 13, "magnetic_order": "none"}, "notes_on_the_results": {"notes": ["Charges from +3 to −3 were calculated, in a supercell of 72 atoms whose images lie 9.5 Å apart. There, at one mean-value k-point, away from Γ, VASP relaxed 34 defect structures with PBEsol, and then, with r²SCAN, the best at each charge that the defect held. A relaxation stops, often at its first step in the second functional, once it is predicted to gain under 4 meV more in the first or 8 meV in the second, and that gain is counted. One that runs out of steps may have up to 50 meV left. The size correction (after Kumagai and Oba) uses a static permittivity of 9.2.", "VASP then ran HSE06 on six of the defect's structures and on the perfect cell, with the atoms held. Those are the states that were stable in r²SCAN or might become so, with any other spin that lay lowest in PBEsol but that neither of the two could hold, and the hybrid hasn't tested any other charge. The valence-band top is the perfect cell's highest level, moved by r²SCAN's step from its k-point to the true top, and the gap of 3.8 eV is HSE06's by our DFT code.", "As the Fermi level rises through the gap, the defect's charge goes from +1 to 0, then −1. (+1/0) lies 0.01 eV above the valence-band top and 3.76 eV below the conduction-band bottom. (0/−1) lies 1.88 eV above the valence-band top and 1.88 eV below the conduction-band bottom.", "Counting from the valence-band top, the study from r²SCAN's energies, in the same gap, has (+2/+1) at 0.06 eV; (+1/0) at 0.56 eV; (0/−1) at 2.31 eV.", "At a charge of −1, with two unpaired electrons and 88% of the atoms' spin on one Ni, it has 4 N at 2.00 Å, where Ga had 4 N at 1.95 Å. At a charge of 0, with three unpaired electrons and 70% of the atoms' spin on one Ni, it has 4 N at 1.94 Å, where Ga had 4 N at 1.95 Å. At a charge of +1, with two unpaired electrons and 75% of the atoms' spin on one Ni, it has 4 N at 1.89 to 1.93 Å, where Ga had 4 N at 1.95 Å.", "The level (+1/0) lies so near the valence-band top that the charge +1 may not be stable. HSE06 often makes so wide a gap too narrow, by a few tenths of an eV or, in the widest, by over 2 eV, so levels may lie further from one edge or both than is given, and one just inside the true gap may be missed."]}, "run_times": {"this_property": ["Our DFT code, r²SCAN single point (6 atoms, 135 k-points): 6 s on 4 vCPUs (Intel Xeon Platinum 8488C).", "Our DFT code, HSE06 single point (6 atoms, 135 k-points): 12 s on 16 vCPUs (AMD EPYC).", "Our DFT code, r²SCAN single point with band energies (6 atoms, 243 k-points, bands at 4 k-points): 9 s on 4 vCPUs (Intel Xeon Platinum 8175M).", "Our DFT code, r²SCAN DFPT Γ-point phonons, permittivity and Born charges with their ground state (6 atoms, 240 k-points, further k-points of its own for the field's response): 40 s on 4 vCPUs (Intel Xeon 6975P-C).", "pydefect, finite-size charge corrections, 43 runs: 2 to 3 s each on 4 vCPUs, summing to 93 s.", "Its runs, timed or not, include those on the perfect crystal, and the semilocal search for the defect's structures."]}}